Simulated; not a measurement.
{"material": "amorphous SiO₂/largely crystalline HfO₂ with an oxide layer of 75% Ta and 25% Sr", "family": "dipole layers between amorphous silica and largely crystalline hafnia", "design": {"dopant": "Ta", "codopant": "Sr", "share": 25}, "added_cations_1e14_per_cm2": {"Sr": 1.81, "Ta": 5.44}, "method": "Learned potentials made this structure. NEP89 quenched the two films, and PET-MAD relaxed them, and then, with every mass set to 25 u, melted the middle of the stack at 5000 K, held it at 3200 K for 4.5 ps, cooled it to 1400 K in 9 ps and then to 100 K, and relaxed it. r²SCAN at 500 eV (PAW, Γ point, dipole correction) then relaxed it for up to 12 steps, towards 0.12 eV/Å. Atoms tagged 0 stayed where the potentials put them, and those tagged 2 moved as one body. The undoped stacks' and crystalline oxides' values were calculated beforehand in the DFT code, with the same PAW files. A threshold shift is the vacuum step of a blank, which is the same stack with a layer of HfO₂, less this stack's.", "check_against_measurements": "This method missed its check: for six elements, differences between mean shifts were 0.32 V off, where 0.25 was allowed and predicting no change gives 0.44. That supports a large change's direction, and not its size. The other quantities are unchecked. Measured with Sr alone, in other stacks: the most negative of five caps of unknown dose (Kirsch et al., Applied Physics Letters, 2008), whose shifts were 0.25 to 0.6 V in size (Sivasubramani et al., VLSI Symposium 2007).", "limits": "There is no silicon channel, gate metal or fixed charge, and the layer was put at the interface by hand. The potentials have no explicit long-range electrostatics. PET-MAD's energies favour large dipoles more than r²SCAN's do, so it probably exaggerates differences between layers. The slab's free faces can set its gap. The melt's height is fixed by an assumed volume for each oxide, which the added thickness mostly repeats.", "note": "This is one small glass. Its step scatters from glass to glass by 0.6 to 1.2 V, depending on the layer, so only the mean of many is a prediction. A state's shares are as the DFT code divides it among the atoms, and another division would give other shares.", "zero_of_the_shifts": "The blank only adds HfO₂ to HfO₂, which should shift nothing, yet its vacuum step lies 0.26 ± 0.05 V from that of the stack with no layer, for an unknown cause. So the zero of these shifts is unsure by about that much, and those from the blank were mostly more negative than the measured ones.", "threshold_shift_of_all_cells_V": {"mean": -0.465, "standard_error": 0.065, "cells": 127, "mean_from_the_stack_with_no_layer": -0.205}, "r2SCAN": {"vacuum_step_hafnia_less_silica_eV": -1.08, "slab_gap_eV": 4.147, "highest_filled_state_shares": {"O": 0.95, "Si": 0.0, "Hf": 0.05, "Ta": 0.0, "Sr": 0.0}, "lowest_empty_state_shares": {"O": 0.36, "Si": 0.0, "Hf": 0.11, "Ta": 0.52, "Sr": 0.0}, "threshold_shift_V": 0.533, "largest_force_left_eV_per_angstrom": 0.477, "dopants": {"Sr": {"effective_coordination_number": 5.73, "oxygen_bond_angstrom": 2.557, "share_of_its_oxygens_on_Si": 0.5, "share_of_its_oxygens_on_Hf": 0.17}, "Ta": {"effective_coordination_number": 5.03, "oxygen_bond_angstrom": 1.953, "share_of_its_oxygens_on_Si": 0.15, "share_of_its_oxygens_on_Hf": 0.62}}, "Si_O_Si_bridges": 45, "oxygens_on_one_Si": 6, "O_O_bonds": 0}, "structure_from_the_learned_potentials": {"cell_angstrom": [10.5, 10.5, 30.0], "elements": "O O Si Si O O O O O Si O O O Si Si Si O O Si O Si O O Si O Si O Si O O O O O O O Si Si O Si O Si Si Si O O O Si Si O Si O O O O Si O O Si O O O O O O Si O O O O O Si O Hf O O O O Hf Hf Hf O O O O O Hf O Hf O Hf O O O O Hf Hf O O Hf O O O Hf Hf Hf O O O O Hf O O Hf O O Hf Hf O O O O O O O O Hf O Hf O O O O Hf O O O Hf Hf O Hf O O Hf O O Ta O O O Ta O Sr Sr O O O O Ta Ta Ta O O O O O O O Ta O", "tags": "0101110001010011111010110011101101100000001000010100000110111011010100112212122211112121211122221212111212221122211211221221111211121221222112121111111111111111111111111", "positions_angstrom": [[4.548, 9.423, 6.504], [9.956, 3.61, 9.423], [1.286, 8.733, 9.113], [2.377, 2.03, 9.487], [4.042, 4.205, 15.201], [2.628, 0.972, 10.654], [8.358, 1.677, 8.674], [8.595, 7.397, 7.967], [8.01, 4.345, 7.779], [4.174, 6.569, 10.469], [7.079, 8.586, 6.014], [0.595, 0.836, 12.47], [4.397, 6.359, 8.891], [4.321, 5.8, 7.394], [6.03, 5.831, 12.439], [4.111, 9.127, 12.44], [8.823, 8.224, 10.592], [8.653, 3.59, 11.6], [9.681, 4.474, 10.732], [0.946, 1.65, 8.656], [9.364, 7.211, 9.43], [2.76, 8.645, 8.425], [6.287, 1.087, 10.096], [3.58, 5.181, 13.995], [8.089, 6.135, 5.788], [7.242, 4.876, 6.434], [7.486, 9.824, 11.925], [6.417, 0.505, 11.594], [5.011, 10.438, 12.083], [6.336, 0.711, 5.532], [4.298, 8.035, 11.203], [2.722, 5.996, 10.898], [6.229, 2.314, 7.571], [6.562, 4.381, 12.875], [2.855, 4.237, 12.827], [0.662, 1.818, 7.045], [0.393, 9.435, 6.438], [3.767, 2.085, 8.506], [6.037, 2.273, 5.974], [2.039, 2.406, 6.469], [8.977, 3.139, 8.243], [6.831, 1.205, 8.572], [1.649, 0.048, 11.597], [0.237, 0.528, 6.139], [6.647, 10.227, 7.951], [4.456, 2.57, 5.833], [3.451, 2.866, 7.088], [8.103, 8.291, 12.057], [1.895, 8.942, 5.996], [2.113, 4.582, 11.385], [9.952, 2.892, 6.96], [6.951, 3.549, 5.462], [3.434, 4.455, 7.37], [9.718, 8.455, 5.845], [8.378, 7.651, 6.38], [6.985, 1.728, 12.532], [2.323, 3.478, 10.228], [3.227, 8.516, 6.851], [8.961, 8.347, 13.429], [0.516, 4.745, 11.599], [2.609, 9.674, 12.566], [3.613, 6.975, 6.524], [2.436, 6.194, 14.565], [5.36, 5.605, 10.998], [6.135, 9.835, 6.453], [8.993, 5.813, 10.167], [0.512, 7.299, 9.289], [7.004, 7.108, 12.286], [0.296, 9.447, 8.051], [5.799, 5.492, 6.828], [7.624, 3.207, 12.76], [1.12, 9.448, 10.52], [1.481, 0.162, 23.008], [5.316, 8.916, 22.529], [6.298, 0.151, 20.892], [0.112, 0.166, 24.481], [9.149, 0.23, 20.766], [9.318, 1.912, 24.109], [1.48, 7.162, 23.007], [9.318, 8.91, 24.111], [8.706, 5.473, 18.99], [9.238, 3.304, 20.0], [4.045, 0.876, 19.425], [1.151, 5.43, 19.195], [5.361, 7.165, 24.487], [7.878, 7.301, 19.172], [8.172, 0.162, 24.537], [5.082, 5.29, 20.397], [2.593, 1.912, 22.725], [10.126, 5.184, 20.42], [6.184, 5.186, 18.688], [3.48, 8.891, 19.223], [0.113, 7.165, 24.482], [8.172, 3.662, 24.535], [4.065, 8.91, 24.112], [6.729, 7.162, 23.013], [1.09, 9.581, 18.55], [0.065, 5.418, 22.524], [5.344, 2.042, 20.409], [7.841, 1.912, 22.725], [4.877, 6.564, 16.424], [4.024, 7.021, 20.679], [7.745, 3.758, 18.487], [1.48, 3.662, 23.008], [5.14, 8.761, 20.433], [8.172, 7.161, 24.538], [5.361, 0.164, 24.486], [7.841, 5.413, 22.724], [4.151, 9.817, 16.927], [7.797, 0.098, 19.33], [7.843, 8.911, 22.725], [5.361, 3.664, 24.487], [4.065, 5.411, 24.113], [6.581, 3.898, 16.642], [1.167, 3.556, 20.857], [4.066, 1.911, 24.114], [5.017, 8.42, 15.778], [6.508, 7.135, 20.786], [0.066, 8.916, 22.525], [5.315, 5.417, 22.53], [4.035, 3.178, 17.725], [0.112, 3.663, 24.48], [2.92, 3.663, 24.535], [6.826, 1.906, 18.959], [3.932, 3.567, 20.43], [0.112, 1.779, 20.328], [6.486, 3.74, 20.881], [6.73, 0.161, 23.014], [3.714, 5.475, 18.711], [0.359, 4.365, 14.754], [9.123, 3.759, 17.005], [2.92, 0.162, 24.536], [2.514, 7.056, 19.225], [0.065, 1.917, 22.523], [2.594, 8.912, 22.721], [1.228, 0.122, 20.948], [9.317, 5.412, 24.11], [6.729, 3.662, 23.013], [5.314, 1.917, 22.529], [2.415, 3.712, 18.955], [1.363, 7.501, 20.811], [2.92, 7.162, 24.535], [10.472, 9.007, 20.409], [2.593, 5.412, 22.723], [8.414, 3.074, 14.166], [4.951, 4.667, 16.995], [8.03, 5.954, 14.708], [2.04, 7.208, 17.216], [1.889, 0.472, 16.603], [2.886, 10.484, 18.229], [1.779, 4.299, 16.964], [9.192, 0.366, 13.742], [1.888, 2.452, 15.105], [4.802, 6.081, 13.462], [9.672, 9.223, 15.996], [10.051, 6.394, 16.047], [9.411, 1.015, 18.3], [9.112, 4.474, 15.316], [1.362, 5.89, 16.108], [10.49, 0.126, 16.988], [4.44, 8.639, 13.936], [1.572, 1.854, 18.828], [10.236, 1.363, 15.661], [6.471, 8.98, 18.956], [6.895, 8.8, 15.261], [9.024, 8.967, 18.883], [7.791, 7.258, 17.138], [8.446, 7.707, 15.485], [9.354, 7.178, 20.621]]}, "structure_after_r2SCAN": {"cell_angstrom": [10.5, 10.5, 30.0], "elements": "O O Si Si O O O O O Si O O O Si Si Si O O Si O Si O O Si O Si O Si O O O O O O O Si Si O Si O Si Si Si O O O Si Si O Si O O O O Si O O Si O O O O O O Si O O O O O Si O Hf O O O O Hf Hf Hf O O O O O Hf O Hf O Hf O O O O Hf Hf O O Hf O O O Hf Hf Hf O O O O Hf O O Hf O O Hf Hf O O O O O O O O Hf O Hf O O O O Hf O O O Hf Hf O Hf O O Hf O O Ta O O O Ta O Sr Sr O O O O Ta Ta Ta O O O O O O O Ta O", "tags": "0101110001010011111010110011101101100000001000010100000110111011010100112212122211112121211122221212111212221122211211221221111211121221222112121111111111111111111111111", "positions_angstrom": [[4.548, 9.423, 6.504], [9.975, 3.639, 9.397], [1.286, 8.733, 9.113], [2.386, 2.005, 9.482], [4.491, 4.276, 15.055], [2.649, 0.942, 10.645], [8.358, 1.677, 8.674], [8.595, 7.397, 7.967], [8.01, 4.345, 7.779], [4.262, 6.548, 10.47], [7.079, 8.586, 6.014], [0.726, 0.816, 12.54], [4.397, 6.359, 8.891], [4.321, 5.8, 7.394], [6.121, 5.846, 12.35], [4.208, 9.11, 12.401], [8.777, 8.291, 10.446], [8.724, 3.565, 11.584], [9.737, 4.479, 10.732], [0.946, 1.65, 8.656], [9.372, 7.205, 9.406], [2.76, 8.645, 8.425], [6.268, 1.131, 10.078], [3.721, 5.106, 13.894], [8.089, 6.135, 5.788], [7.242, 4.876, 6.434], [7.483, 9.849, 11.859], [6.417, 0.543, 11.567], [5.004, 10.487, 12.036], [6.336, 0.711, 5.532], [4.391, 8.035, 11.154], [2.833, 5.951, 10.948], [6.229, 2.314, 7.571], [6.662, 4.424, 12.855], [2.98, 4.09, 12.775], [0.662, 1.818, 7.045], [0.393, 9.435, 6.438], [3.767, 2.085, 8.506], [6.037, 2.273, 5.974], [2.039, 2.406, 6.469], [8.977, 3.139, 8.243], [6.831, 1.205, 8.572], [1.72, -0.004, 11.614], [0.237, 0.528, 6.139], [6.647, 10.227, 7.951], [4.456, 2.57, 5.833], [3.451, 2.866, 7.088], [8.13, 8.326, 11.928], [1.895, 8.942, 5.996], [2.189, 4.539, 11.381], [9.952, 2.892, 6.96], [6.951, 3.549, 5.462], [3.434, 4.455, 7.37], [9.718, 8.455, 5.845], [8.378, 7.651, 6.38], [6.997, 1.76, 12.496], [2.347, 3.452, 10.207], [3.227, 8.516, 6.851], [9.139, 8.338, 13.182], [0.59, 4.725, 11.586], [2.682, 9.589, 12.557], [3.613, 6.975, 6.524], [2.479, 5.97, 14.461], [5.512, 5.603, 10.883], [6.135, 9.835, 6.453], [9.04, 5.835, 10.215], [0.512, 7.299, 9.289], [7.045, 7.159, 12.233], [0.296, 9.447, 8.051], [5.799, 5.492, 6.828], [7.692, 3.214, 12.755], [1.125, 9.439, 10.532], [1.936, 0.292, 22.586], [5.771, 9.046, 22.106], [6.803, 0.32, 20.516], [0.568, 0.295, 24.058], [9.576, 0.272, 20.482], [9.773, 2.041, 23.686], [1.935, 7.292, 22.584], [9.773, 9.04, 23.688], [9.163, 5.653, 18.643], [9.689, 3.505, 19.799], [4.532, 0.627, 19.333], [1.489, 5.498, 18.538], [5.816, 7.294, 24.065], [8.212, 7.426, 18.788], [8.628, 0.291, 24.114], [5.457, 5.496, 20.044], [3.048, 2.042, 22.302], [10.629, 5.405, 19.996], [6.633, 5.492, 18.401], [4.015, 8.856, 18.553], [0.568, 7.294, 24.059], [8.628, 3.792, 24.113], [4.52, 9.04, 23.69], [7.184, 7.292, 22.591], [1.598, 9.444, 18.276], [0.52, 5.547, 22.101], [5.714, 2.177, 19.952], [8.296, 2.042, 22.302], [5.272, 6.732, 16.183], [4.398, 7.222, 20.271], [8.13, 3.924, 18.434], [1.935, 3.792, 22.585], [5.497, 9.019, 19.997], [8.627, 7.291, 24.115], [5.816, 0.293, 24.063], [8.297, 5.543, 22.302], [4.579, 10.217, 16.541], [8.251, 0.254, 19.016], [8.298, 9.041, 22.302], [5.816, 3.793, 24.065], [4.52, 5.541, 23.691], [7.179, 4.295, 16.303], [1.648, 3.72, 20.383], [4.521, 2.04, 23.692], [5.479, 8.618, 15.633], [6.897, 7.319, 20.4], [0.521, 9.046, 22.102], [5.77, 5.546, 22.107], [4.831, 3.285, 17.696], [0.568, 3.793, 24.057], [3.375, 3.792, 24.113], [7.284, 1.991, 18.564], [4.361, 3.717, 20.186], [0.572, 1.883, 19.928], [6.95, 3.867, 20.402], [7.185, 0.291, 22.591], [4.092, 5.58, 18.35], [0.401, 4.221, 14.711], [9.508, 3.615, 16.987], [3.376, 0.291, 24.113], [2.887, 7.183, 18.766], [0.52, 2.046, 22.1], [3.049, 9.042, 22.298], [1.665, 0.229, 20.527], [9.772, 5.541, 23.687], [7.184, 3.792, 22.591], [5.769, 2.047, 22.107], [2.917, 3.778, 18.604], [1.702, 7.436, 20.387], [3.375, 7.291, 24.112], [10.867, 9.11, 20.027], [3.048, 5.542, 22.3], [8.492, 3.001, 14.135], [5.445, 4.848, 16.702], [8.336, 5.958, 14.429], [2.37, 7.184, 16.79], [2.077, 0.408, 16.329], [3.282, 10.557, 17.9], [2.284, 4.045, 16.626], [9.117, 0.312, 13.676], [1.757, 2.197, 14.588], [4.8, 6.11, 13.246], [10.136, 8.968, 15.691], [10.178, 6.23, 16.046], [10.106, 1.112, 18.211], [9.171, 4.412, 15.331], [1.513, 5.686, 16.072], [10.782, -0.094, 16.798], [4.695, 8.658, 13.863], [2.296, 1.84, 18.544], [10.256, 1.119, 15.538], [6.896, 9.179, 18.575], [7.306, 8.998, 14.967], [9.474, 9.148, 18.354], [7.92, 7.385, 16.796], [8.781, 7.677, 15.185], [9.707, 7.394, 20.222]]}, "run_times": ["melt and quench of 2 cells with the learned potential PET-MAD, 64 runs (169 atoms): 2,132 to 3,980 s each on 4 vCPUs (AMD EPYC, Intel Xeon).", "r²SCAN relaxation, 128 runs (169 atoms): 130 to 752 s each on 16 vCPUs (AMD EPYC, Intel Xeon).", "HSE06 single point, 4 runs (169 atoms): 419 to 652 s each on 16 vCPUs (AMD EPYC)."]}